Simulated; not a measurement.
{"formula": "Nb4FeCo", "space_group": "I422", "property": "electric field gradients and quadrupole couplings", "method": {"name": "r²SCAN", "program": "dft", "known_error": "In our tests on 74 crystals, none a known magnet or with a U, 83 quadrupole couplings lay typically 10% from the measured ones, but small ones can be far off, and in four salts with nearly degenerate d orbitals Fe's Mössbauer splittings were mostly 1.6 to 3 times too large."}, "notes": ["The gradients are for atoms at rest. Vzz is the tensor's principal value of largest size. A coupling is the size of eQVzz/h, for the isotope's tabulated quadrupole moment Q (Stone, IAEA, INDC(NDS)-0833, 2021).", "The gradients are those of the magnetic state, whose order, uneven filling of the orbitals or slight distortion can give a site a gradient or an asymmetry that the structure's symmetry forbids. Where it makes a site's atoms differ, the largest is given. An NQR line leaves out the hyperfine field of that order, which would split it.", "The remaining notes are on the crystal's structure and ground state.", "r²SCAN puts the magnetic metals Cr, Fe and Co too low in energy beside many of their compounds, so one that has been made can seem unstable, most of all where that element is among its competing phases.", "r²SCAN can give a metal moments that are too large, or that the real one lacks, and can choose the wrong order."], "caution": "Some of these results are doubtful; see the notes after them.", "values": {"sites": {"Nb": {"Vzz_1e21_V_per_m2": -4.66, "asymmetry": 0.87, "Vzz_axis": "at right angles to c", "isotope": "93Nb", "quadrupole_coupling_size_MHz": 36.1, "highest_NQR_line_MHz": 5.63}, "Fe": {"Vzz_1e21_V_per_m2": 0.32, "asymmetry": 0.0}, "Co": {"Vzz_1e21_V_per_m2": 1.41, "asymmetry": 0.0, "isotope": "59Co", "quadrupole_coupling_size_MHz": 14.3, "highest_NQR_line_MHz": 3.06}}}, "structure": {"cell": {"a": 6.199, "c": 4.915}, "sites": [["Nb", "8j", 0.3401, 0.8401, 0.25], ["Fe", "2a", 0, 0, 0], ["Co", "2b", 0, 0, 0.5]], "relaxed_in": "r²SCAN", "starting_structure": "a calculated one from the Alexandria database"}, "ground_state": {"method": "r²SCAN", "program": "dft", "energy_above_hull_meV_per_atom": 73, "magnetic_order": "antiferromagnetic"}, "notes_on_the_results": {"notes": ["By Löwdin's projections, Nb's d orbitals hold 4.36 electrons, and dxy + dx²−y² − (dxz + dyz)/2 − dz² is −0.04, with z along the axis of Vzz. These counts move charge from anions to cations, so they compare only between sites with like neighbours, and to about 0.03 electron. A positive imbalance makes Vzz more positive, but uneven p orbitals, which aren't counted, often outweigh it.", "At Fe and Co, a coarser mesh of k-points may change the gradient by up to a quarter, or by 0.04 × 10²¹ V/m² where it is small.", "Where the asymmetry is near 1, Vzz's sign and axis say little."]}, "run_times": {"this_property": ["r²SCAN single point with electric field gradients, 2 runs (12 atoms, spin-polarised): 31 s (448 k-points) and 50 s (1,008 k-points) on 16 vCPUs (AMD EPYC).", "r²SCAN single point (12 atoms, 448 k-points, spin-polarised): 34 s on 16 vCPUs (AMD EPYC).", "Together these used 31 vCPU-minutes."]}}